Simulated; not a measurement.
{"formula": "Nb2Pd3Se8", "space_group": "Pbam", "property": "band gap under pressure", "method": {"name": "r²SCAN, from cells of slightly less and more volume with the shape and atoms relaxed, at 0 K", "program": "dft", "known_error": "In our tests of r²SCAN on nine mostly stiff crystals without moments, the gap's dE/d ln V was on average 1.0 eV from the measured one and its dE/dP 7 meV per GPa, though a soft crystal's error per GPa can be many times that."}, "structure": {"cell": {"a": 11.029, "b": 15.384, "c": 3.592}, "sites": [["Pd", "2a", 0, 0, 0], ["Pd", "4g", 0.1398, 0.2776, 0], ["Nb", "4h", 0.2, 0.8776, 0.5], ["Se", "4g", 0.0316, 0.8427, 0], ["Se", "4g", 0.2227, 0.0011, 0], ["Se", "4h", 0.0672, 0.3756, 0.5], ["Se", "4h", 0.2341, 0.7131, 0.5]], "relaxed_in": "r²SCAN", "starting_structure": "a calculated one from the Materials Project"}, "values": {"gap_slope_with_pressure_meV_per_GPa": -60.4, "gap_slope_with_log_volume_eV": 1.31, "least_direct_gap_slope_with_log_volume_eV": 1.16, "hydrostatic_bulk_modulus_GPa": 21.8}, "ground_state": {"method": "r²SCAN", "program": "dft", "energy_above_hull_meV_per_atom": 0, "band_gap_eV": 0.7, "magnetic_order": "none"}, "notes_on_the_results": {"notes": ["With 2% less and more volume (steps of 0.02 in ln V), and the shape and atoms relaxed, the pressure changes by +0.47 and −0.41 GPa, which is a bulk modulus of 21.8 GPa. Each 1% of volume changes a by 0.60%, b by 0.29% and c by 0.11%.", "The r²SCAN gap changes by −26 meV when squeezed and by +27 meV when stretched, so dE/d ln V is 1.31 eV and dE/dP is −60.4 meV per GPa.", "The least direct gap changes by −24 meV when squeezed and by +23 meV when stretched, so its dE/d ln V is 1.16 eV and its dE/dP is −53.5 meV per GPa.", "The remaining notes are on the crystal's structure and ground state.", "At its size, the gap in r²SCAN is typically 20 to 40% too narrow, by our tests, and can be under half the real one."]}, "run_times": {"this_property": ["r²SCAN relaxation in a fixed cell, 6 runs (26 atoms, 72 k-points): from 35 s (3 steps) to 83 s (5 steps) on 16 vCPUs (AMD EPYC), summing to 5.2 min.", "r²SCAN single point with band energies, 3 runs (26 atoms, 40 k-points, bands at 29 k-points): 18 to 21 s each on 16 vCPUs (AMD EPYC), summing to 58 s.", "Together these used 98 vCPU-minutes."]}}